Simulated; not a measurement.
{"formula": "NaCr3O8", "space_group": "C2/m", "property": "band gap and magnetic moments under pressure", "method": {"name": "r²SCAN+U (U = 1 eV on Cr), from cells of slightly less and more volume with the shape and atoms relaxed, at 0 K", "program": "dft", "known_error": "In our tests of r²SCAN on nine mostly stiff crystals without moments, the gap's dE/d ln V was on average 1.0 eV from the measured one and its dE/dP 7 meV per GPa, though a soft crystal's error per GPa can be many times that, and those tests say nothing of a magnet's slopes."}, "notes": ["The remaining notes are on the crystal's structure and ground state.", "In our tests on oxides, the gap in r²SCAN with a U missed measured ones by 0.5 eV on average, and was about as often too wide as too narrow.", "r²SCAN+U can choose the wrong magnetic order, or give one to a crystal that really has none."], "caution": "Some of these results are doubtful; see the notes after them.", "values": {"gap_slope_with_pressure_meV_per_GPa": -0.7, "gap_slope_with_log_volume_eV": 0.03, "least_direct_gap_slope_with_log_volume_eV": 0.65, "log_moment_slope_with_log_volume": 0.01, "hydrostatic_bulk_modulus_GPa": 36.9}, "structure": {"cell": {"a": 8.458, "b": 5.468, "c": 6.801, "beta": 89.5}, "sites": [["Na", "2a", 0, 0, 0], ["Cr", "2c", 0, 0, 0.5], ["Cr", "4i", 0.3608, 0, 0.274], ["O", "4i", 0.2263, 0, 0.4481], ["O", "4i", 0.2811, 0, 0.0637], ["O", "8j", 0.0274, 0.2478, 0.7061]], "relaxed_in": "r²SCAN+U (U = 1 eV on Cr)", "starting_structure": "a calculated one from the Materials Project"}, "ground_state": {"method": "r²SCAN+U", "program": "dft", "energy_above_hull_meV_per_atom": 0, "band_gap_eV": 1.92, "magnetic_order": "antiferromagnetic"}, "notes_on_the_results": {"notes": ["With 2% less and more volume (steps of 0.02 in ln V), and the shape and atoms relaxed, in the same magnetic order, the pressure changes by +0.79 and −0.69 GPa, which is a bulk modulus of 36.9 GPa. Each 1% of volume changes a by 0.36%, b by 0.03% and c by 0.60%, and the angles too.", "The r²SCAN+U gap changes by −1 meV when squeezed and by +1 meV when stretched, so dE/d ln V is 0.03 eV and dE/dP is −0.7 meV per GPa.", "The least direct gap changes by −13 meV when squeezed and by +13 meV when stretched, so its dE/d ln V is 0.65 eV and its dE/dP is −17.6 meV per GPa.", "The integral of the spin density's size, which is 0.27 μB per atom, changes by −0.02% when squeezed and by 0.00% when stretched, so d ln m/d ln V is 0.01.", "A slope of under 1 eV in the volume is within the method's error, so even its sign is unsure."]}, "run_times": {"this_property": ["r²SCAN+U relaxation in a fixed cell, 11 runs (24 atoms, 140 k-points, spin-polarised): from 41 s (2 steps) to 85 s (5 steps) on 16 vCPUs (AMD EPYC), summing to 10 min.", "r²SCAN+U single point with band energies, 3 runs (24 atoms, 140 k-points, bands at 86 k-points, spin-polarised): 31 to 53 s each on 16 vCPUs (AMD EPYC), summing to 2.2 min.", "Together these used 3.4 vCPU-hours."]}}